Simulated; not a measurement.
{"material": "amorphous Si₆₉Al₂₅La₆ oxynitride with 55% N", "family": "silicate glasses and oxynitrides", "design": {"base": "Si", "second": "La", "second_percent": 6, "third": "Al", "third_percent": 25, "fourth": null, "fourth_percent": 0, "nitrogen": 55}, "nominal_atomic_percent": {"Al": 10.22, "La": 2.45, "N": 32.52, "O": 26.61, "Si": 28.2}, "method": "One cell of this glass, which learned potentials quenched from the melt and DFT then relaxed. One cell's values scatter about the glass's. Springs kept the hot anions from pairing. So fast a quench leaves more disorder than a real glass has, and the composition may really crystallise or unmix. VASP then calculated the cells in r²SCAN+rVV10 at one k-point, without spin. A cell counts as relaxed if no force is over 0.15 eV/Å. A learned potential proposes how the ions follow a strain or a field, and directions in which it slides are pinned. That can leave one cell's modulus a fifth too high. The moduli are Voigt's averages, an upper bound. Neighbours are counted within 1.32 times the cation's usual distance to its three nearest anions, and their means are over the cations. The mean bond length averages each kind of bond's median. The formation energy is from the elements' crystals and molecules, whose runs had their own cutoff and k-meshes, with no correction. ε∞ and the Born charges are plain r²SCAN's. The spectrum is VASP's r²SCAN+U, with a U of 3 eV on La's 4f shell, in Dudarev's form. It is of independent electrons on a 2×2×2 mesh, with the empty bands raised by HSE06's shift from r²SCAN+U's levels. Tauc's line is fitted where α is 30,000 to 200,000 per cm, and no gap is given where it ends well below the cells' lowest transitions. The index is at 633 nm, from ε∞ in a finite field, with that spectrum's dispersion.", "check_against_measurements": {"summary": "Against measurements on dense films and bulk glasses of oxides and oxynitrides, this method's mean error, and its root-mean-square error in a change, were: density 1% low and 5% (45 cases); Young's modulus 18% low and 21% (29 cases); index 1% high and 3% (34 cases); dielectric constant κ 3% low and 37% (76 cases); Tauc gap 13% low and 23% (31 cases, and 1 with no value). Over amorphous materials of all sorts, they were 1% high and 2% for 50 bond lengths, and 1% high and 13% for 53 coordination numbers. No formation energy or thermal conductivity was compared. Those cases had no U on La, so the Tauc gap and the index with it haven't been compared with measurements.", "properties": {"density": {"bar": "met", "least_change_taken_as_resolved": "12%"}, "Young's modulus": {"bar": "missed, with an error in a change of 21% (23% among films), against a bar of 11% and 64% for predicting no change", "least_change_taken_as_resolved": "26%"}, "refractive index": {"bar": "missed, with an error in a change of 4.1% among films, against a bar of 3.5% and 19% for predicting no change", "least_change_taken_as_resolved": "7%"}, "dielectric constant κ": {"bar": "missed, with an error in a change of 37% (45% among films), against a bar of 15% and 90% for predicting no change", "least_change_taken_as_resolved": "57%"}, "Tauc gap": {"bar": "missed, with an error in a change of 23%, against a bar of 9% and 39% for predicting no change", "least_change_taken_as_resolved": "26%"}, "mean bond length": {"bar": "missed, with an error in a change of 2.7% among films, against a bar of 2% and 22% for predicting no change", "least_change_taken_as_resolved": "4%"}, "mean coordination number": {"bar": "missed, with an error in a change of 13% (15% among films), against a bar of 10% and 69% for predicting no change", "least_change_taken_as_resolved": "17%"}}}, "atoms_in_the_cell": {"Al": 10, "La": 2, "N": 32, "O": 26, "Si": 28}, "density_g_per_cm3": 3.143, "youngs_modulus_gpa": 173.575, "mean_coordination": 4.225, "mean_bond_length_angstrom": 1.83, "formation_energy_ev_per_atom": -1.956, "static_dielectric_constant": 9.383, "refractive_index": 1.859, "tauc_gap_ev": 5.122, "bulk_modulus_gpa": 118.033, "shear_modulus_gpa": 69.159, "electronic_dielectric_constant": 3.378, "hse06_gap_between_levels_at_gamma_ev": 4.881, "failures": [], "structure_from_the_learned_potential": {"cubic_cell_side_angstrom": 10.523, "positions_angstrom": {"Al": [[6.993, 1.632, 8.902], [2.992, 9.903, 4.958], [2.529, 1.152, 9.921], [5.217, 5.121, 6.827], [4.295, 7.714, 1.533], [0.185, 9.998, 0.279], [7.92, 3.148, 1.276], [3.413, 3.713, 1.042], [10.523, 5.932, 4.154], [9.066, 0.372, 5.644]], "La": [[1.298, 0.43, 7.374], [0.821, 6.54, 10.463]], "N": [[3.24, 7.265, 9.026], [7.871, 7.864, 8.277], [1.882, 4.953, 9.039], [5.311, 9.156, 7.926], [9.671, 7.312, 5.038], [8.381, 7.167, 0.475], [9.062, 4.022, 6.384], [1.111, 9.479, 4.82], [7.615, 1.602, 5.674], [8.071, 0.046, 9.093], [6.987, 9.696, 1.229], [3.377, 5.746, 6.553], [3.913, 8.331, 5.191], [1.982, 5.997, 4.44], [5.221, 8.516, 2.846], [1.884, 4.495, 1.83], [2.517, 2.335, 8.29], [7.383, 4.831, 1.572], [5.296, 1.635, 8.122], [9.766, 2.972, 1.596], [0.094, 4.008, 4.079], [1.233, 3.932, 6.468], [4.341, 5.17, 3.253], [7.193, 1.899, 0.199], [3.273, 10.288, 8.868], [7.904, 7.419, 2.918], [10.127, 5.75, 2.277], [2.749, 0.152, 3.369], [6.801, 8.256, 5.481], [5.919, 0.007, 3.991], [9.743, 9.552, 6.913], [9.33, 5.451, 9.045]], "O": [[3.487, 3.442, 5.058], [0.864, 0.562, 9.655], [2.212, 1.304, 1.108], [5.891, 7.001, 1.019], [6.276, 4.014, 6.113], [10.131, 8.792, 9.599], [3.768, 2.688, 2.53], [4.661, 4.813, 0.53], [0.117, 0.906, 3.24], [4.444, 4.379, 8.298], [9.313, 0.351, 1.063], [3.88, 2.553, 10.286], [7.968, 1.672, 2.939], [6.7, 5.595, 9.56], [7.761, 3.06, 8.127], [8.734, 9.743, 4.336], [1.475, 7.686, 6.537], [4.29, 8.86, 0.259], [5.804, 6.594, 7.311], [3.592, 0.338, 6.303], [10.348, 1.658, 5.793], [2.755, 6.984, 1.883], [10.43, 3.047, 8.544], [4.772, 0.604, 1.573], [5.872, 2.771, 3.885], [0.811, 9.329, 1.804]], "Si": [[8.066, 6.52, 9.385], [4.135, 2.773, 8.673], [5.701, 10.06, 2.329], [8.268, 8.162, 4.447], [1.128, 10.127, 3.21], [2.795, 5.657, 2.842], [4.493, 3.608, 3.744], [6.12, 5.421, 0.549], [2.458, 4.614, 5.553], [4.025, 8.748, 9.197], [8.529, 6.117, 1.9], [3.369, 1.104, 2.189], [7.584, 3.148, 6.4], [9.203, 4.069, 8.143], [6.466, 8.03, 7.232], [6.785, 1.453, 4.194], [5.465, 8.783, 4.507], [0.153, 8.453, 5.818], [2.794, 7.159, 5.652], [7.208, 8.03, 1.457], [4.493, 0.146, 7.694], [3.179, 5.775, 8.373], [9.506, 1.473, 2.305], [8.946, 9.209, 8.465], [0.255, 4.112, 2.369], [10.407, 3.308, 5.583], [7.811, 0.322, 0.247], [1.403, 3.608, 8.169]]}}, "structure_relaxed_by_dft": {"cubic_cell_side_angstrom": 10.511, "positions_angstrom": {"Al": [[6.983, 1.635, 8.893], [2.985, 9.893, 4.95], [2.528, 1.155, 9.916], [5.205, 5.111, 6.82], [4.291, 7.696, 1.527], [0.174, 9.978, 0.273], [7.886, 3.126, 1.309], [3.402, 3.706, 1.024], [0.004, 5.913, 4.149], [9.063, 0.369, 5.626]], "La": [[1.291, 0.416, 7.381], [0.829, 6.532, 10.474]], "N": [[3.215, 7.26, 9.044], [7.867, 7.856, 8.258], [1.885, 4.939, 9.047], [5.301, 9.138, 7.92], [9.661, 7.285, 5.036], [8.371, 7.157, 0.474], [9.052, 4.014, 6.373], [1.113, 9.452, 4.803], [7.611, 1.595, 5.664], [8.068, 0.053, 9.072], [6.975, 9.686, 1.223], [3.368, 5.749, 6.561], [3.911, 8.326, 5.194], [1.976, 5.993, 4.445], [5.218, 8.5, 2.842], [1.883, 4.497, 1.819], [2.514, 2.326, 8.292], [7.367, 4.821, 1.571], [5.298, 1.635, 8.091], [9.75, 2.965, 1.582], [0.111, 3.998, 4.073], [1.234, 3.931, 6.472], [4.341, 5.181, 3.247], [7.18, 1.897, 0.198], [3.278, 10.284, 8.867], [7.89, 7.406, 2.917], [10.111, 5.734, 2.275], [2.738, 0.164, 3.367], [6.801, 8.257, 5.476], [5.905, 0.011, 3.985], [9.73, 9.541, 6.894], [9.338, 5.451, 9.034]], "O": [[3.499, 3.446, 5.064], [0.865, 0.555, 9.652], [2.203, 1.344, 1.112], [5.88, 6.997, 1.002], [6.265, 4.006, 6.103], [10.119, 8.774, 9.578], [3.762, 2.701, 2.536], [4.647, 4.817, 0.527], [0.112, 0.899, 3.236], [4.436, 4.374, 8.293], [9.299, 0.339, 1.052], [3.895, 2.541, 10.273], [7.955, 1.678, 2.919], [6.701, 5.589, 9.539], [7.752, 3.06, 8.12], [8.736, 9.721, 4.326], [1.472, 7.692, 6.544], [4.279, 8.859, 0.271], [5.799, 6.584, 7.286], [3.574, 0.331, 6.302], [10.341, 1.653, 5.783], [2.746, 6.989, 1.895], [10.416, 3.037, 8.534], [4.759, 0.61, 1.574], [5.878, 2.776, 3.867], [0.818, 9.317, 1.787]], "Si": [[8.069, 6.517, 9.367], [4.136, 2.762, 8.656], [5.689, 10.047, 2.321], [8.26, 8.139, 4.443], [1.126, 10.111, 3.204], [2.788, 5.654, 2.844], [4.5, 3.618, 3.742], [6.115, 5.412, 0.54], [2.455, 4.612, 5.554], [4.016, 8.741, 9.196], [8.513, 6.106, 1.9], [3.36, 1.121, 2.193], [7.577, 3.144, 6.387], [9.194, 4.069, 8.129], [6.461, 8.021, 7.218], [6.777, 1.452, 4.188], [5.46, 8.777, 4.504], [0.147, 8.437, 5.805], [2.791, 7.161, 5.657], [7.196, 8.021, 1.457], [4.491, 0.144, 7.688], [3.176, 5.77, 8.383], [9.502, 1.466, 2.287], [8.935, 9.201, 8.444], [0.253, 4.097, 2.359], [10.405, 3.304, 5.577], [7.791, 0.321, 0.239], [1.405, 3.599, 8.168]]}}, "run_times": ["melt and quench on the learned potential PET-MAD-S 1.6 (with VASP's single points, to correct its pressure), 6 runs (98 to 103 atoms): 6,658 to 10,294 s each on 4 vCPUs (AMD EPYC).", "r²SCAN+rVV10 relaxation in VASP, 6 runs (98 to 103 atoms): 200 to 528 s each on 16 vCPUs (AMD EPYC, Intel Xeon).", "r²SCAN response to a field in VASP, 4 runs (98 to 103 atoms): 712 to 1,499 s each on 16 vCPUs (AMD EPYC, Intel Xeon).", "r²SCAN+rVV10 force constants in VASP, 4 runs (98 to 103 atoms): 482 to 870 s each on 16 vCPUs (AMD EPYC, Intel Xeon).", "r²SCAN+rVV10 elastic constants in VASP, 5 runs (98 to 103 atoms): 563 to 811 s each on 16 vCPUs (AMD EPYC, Intel Xeon).", "HSE06 levels in VASP, 4 runs (98 to 103 atoms): 73 to 141 s each on 16 vCPUs (AMD EPYC, Intel Xeon).", "r²SCAN+rVV10 elastic constants in VASP, with no result: 893 s on 16 vCPUs (AMD EPYC).", "r²SCAN+U levels in VASP, 4 runs (98 to 103 atoms): 120 to 183 s each on 4 vCPUs (AMD EPYC, Intel Xeon).", "r²SCAN+U optical spectrum in VASP, 4 runs (98 to 103 atoms): 435 to 678 s each on 16 vCPUs (AMD EPYC)."]}